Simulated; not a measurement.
{"film": "RhAl", "face": "RhAl(110)", "precursor": "RhCl3", "co_reactants": ["Al(CH3)3"], "about": "A calculated cycle of thermal atomic layer deposition (ALD), in growth on one face of the film itself, so it says nothing of nucleation on another material. Its values are calculated, and use a measurement only where they say so. The precursor and the process may never have been tried, and volatility wasn't calculated. * marks an adsorbed species, (g) a gas and (s) a solid. Formulas show which atoms are joined, and no multiple bonds.", "caveat": "In rev-vdW-DF2's tests of this slab with Cl, CO and an adatom, a finer k-mesh than the energies' moved an energy of adsorption by up to 0.04 eV (2.3%), a wider cell (where the site was the same) by 0.009 eV (0.5%), and more held layers by 0.06 eV (3.7%), where the percentages are of those energies' mean size.", "series": ["Thermal ALD on RhAl(110) with Al(CH3)3, in which the metal's precursor changes", "Thermal ALD on RhAl(110) from RhCl3, in which the co-reactant changes", "Thermal ALD from RhCl3 and Al(CH3)3, in which the film or its face changes"], "conditions": "RhCl3 at 10 Pa for 2 s, then Al(CH3)3 at 100 Pa for 10 s, each followed by 5 s in vacuum. Single RhCl3 units are in equilibrium with larger molecules, which are taken to land as such units with no barrier. Single Al(CH3)3 units are in equilibrium with larger molecules, which are taken to land as such units with no barrier.", "method": {"slab": "The slab was cut from the crystal at rev-vdW-DF2's lattice (a = 2.990 Å), and is 6.4 Å thick, with its lowest 50% of atoms held and Al and Rh outermost. In rev-vdW-DF2 it had the lowest surface energy of 8 endings of 5 low-index faces that aren't polar, each in its smallest cell, at chemical potentials midway between those of the film's equilibria with its two neighbouring solids.", "dft": "Plane-wave PAW DFT in our DFT code. Each adsorbed fragment and each step was calculated alone on a slab about 11 to 14 Å wide. Learned potentials proposed poses and paths, and rev-vdW-DF2 gave the structures and the adsorbates' harmonic vibrations. r²SCAN+rVV10, optB88-vdW and RPBE are single points on those. optB88-vdW is close kin to rev-vdW-DF2, so their agreement shows little. RPBE has no dispersion, and can leave a molecule unbound on those structures, which acts as a false barrier to its landing, so its kinetics means little for bulky precursors.", "network": "The steps were listed by rule: the loss of each ligand, the scissions of small fragments, chosen transfers of H and of ligands, and the ways to volatile products. A step outside that list may be faster. A metal complex or silane that any of our cycles doses is taken only in the pose in which it lands, even where a step makes it on the face. Some have a form that is lower by 0.2 to about 2 eV, so such a step can be far too slow. No step here joins C* to C2*, which can matter. The co-reactant by itself runs on all this cycle's steps, which depend on the precursor's ligands, so its own deposit, and whether growth counts as self-limited, can differ greatly between cycles on one face.", "rates": "Harmonic transition-state theory, on the adsorbates' own modes less a saddle's lowest, with those under 50 cm⁻¹ raised to that, and ideal gases with their full entropy. There's no tunnelling, and equivalent paths count once. Diffusion and a molecule's landing in its adsorbed state are assumed to have no barrier. An atom joins or leaves a solid, with no barrier, as a bare adatom. On a flat face a lone one usually lies well above the solid, so the last ligand may leave more easily at a real step or island. A metal atom can also do so with one of the face's O, as at a kink, and in a further run with one halogen. Either can give etching, which may or may not be real. Where DFT's layers of a compound film's own elements, or of Al or Zn, gather into islands, atoms also pass straight between those and the solids, which can speed etching as well as growth, though a step's values are a lone adatom's. Other atoms first have to leave theirs.", "simulation": "Our own mean-field rate equations, with 15 sites a nm² and nothing fitted to measurements, ran from the clean face for up to 100 cycles. Residues can go on building up for thousands, so even a growth that isn't marked as still changing may later fall, or stop. By-products never return, one with a metal, Si or B but no C or H leaves no faster than its vapour pressure in that functional allows (where it isn't also a reactant, and the calculated solids and 100 Pa of O2 can make it up; RPBE's is often many powers of ten above the others', and can give false etching), and the face keeps its structure. In a cycle, residues stay on top and block the face, and a solid that their chemical potentials favour is only noted. The precursor was also run by itself, on the steps that all its cycles on this face share, and once more with its metal's carbides, nitrides, oxides and phosphides free to grow and one atomic layer of the film within reach. Any carbon of its own can also become graphite, with no barrier, in a third such run, and in no other. In those three its own O, and its N except on a nitride, are crowded as its other fragments are. No other solid has a surface of its own, so the model can miss the growth of an oxide that ends a real window. The cycles ended sooner only where they repeated exactly, or were very slow to integrate. Any others are marked as still changing if their deposit varied by over 5% plus 0.005 atoms a nm² in the last 30, unless they swing. A swing's mean can depend on the time steps. The metal and each calculated compound of the film's two elements can grow, with no barrier to nucleation or to mixing, though a bare metal atom reaches a compound only through its pure solid, and one atomic layer of the earlier film can react in each cycle, or in the whole of a reactant's run by itself. Many windows rest on that depth. Bare foreign adatoms that are under 1e-20 a site name no solid, unless the face also holds islands of them, or bare carbon chains.", "crowding": "A fragment's binding weakens as in DFT's layers of it, or of one with the same two or more atoms other than H, and steeply beyond the densest, which a small cell can make too sharp for a large ligand. Any other, and NH3, is raised by the layer's spreading pressure times its van der Waals footprint, and if it's volatile by at most its binding. Any attraction in DFT's layers is left out, unless single atoms gather into islands. A gas with a calculated vapour pressure counts as volatile above 1e-4 Pa, a sharp switch that can itself start or stop the growth. Only this cycle's own layers lend their curves, so another cycle on this face may crowd the same fragment differently. A molecule that may lie on top of the layer takes almost no room, so one that evaporates slowly can pile up past a layer. A metal complex's saddle is raised as its reactants are, and any other by the mean of its two sides. There are no hydrogen bonds between unlike species, so NH3 and H2O are hindered too much. In 5678 of our rev-vdW-DF2 calculations of a fragment or a saddle in a layer of another, made after this rule was chosen, the mean rise was 0.52 eV, and 0.80 eV by this rule, whose mean error was 0.50 eV (77% of the rises' mean size). 40% of those layers were of O, CO, Cl or F, and 75% on pure metals. A full layer can jam, since a step's products need their whole size in it, which can give a false lack of growth. Growth can be very sensitive to those sizes: making one residue 7% smaller cut one cycle's a hundredfold, and giving fragments that differ only in H their own sizes, in place of one, moved some onsets by over 200 K, in several functionals alike. The model also assumes that H crowds only H, that bare metal atoms crowd only each other, that a co-reactant's own O, N, halogen, Si, B, Al or Zn species crowd only each other (but for O beside a halide or oxide precursor), and that all the rest crowd each other. In DFT's layers those groups do crowd each other. The assumption stands in for a real layer's defects and for reactions on top of it, so the groups' amounts can add up to more than a real face holds. One further run has a single group."}, "checks_against_measurements": ["This model missed our pass mark against published processes (70% of each outcome right, and temperatures within 50 K, better than guessing their median and 75% in order). So did an earlier version, whose cases guided its changes. It ran at its own doses, on flat faces, and is fitted to no case, but wasn't built blind to any. Growth counted, self-limited or not, at any temperature that the paper tried, unless one foreign solid stayed favoured. The figures are rev-vdW-DF2's. Its new cases are too few for a pass. Of 6 processes that grew the metal, it grew it in 3, but all of those are just old cases with one more dose. In 6 that grew an oxide or a nitride, it grew no metal, but nothing else either. For 7 precursors, its temperatures of decomposition were a mean 219 K from the published ones (42% of the absolute temperature; +162 K with its sign), or 120 K (23%; +40 K) if their carbon can become graphite, against 85 K for guessing their median. Many of the published ones are only upper bounds, and one is disputed. On the old cases, which are no test of the changes, it grew the metal in 19 of the 24 that did (RPBE in 4, and rev-vdW-DF2 in 2 if every adsorbate crowds every other), and wrongly in 3 of the 11 that didn't. It was off by 78 K (16%; +58 K) in 18 lowest reported temperatures of growth, against 47 K for guessing, and by 267 K (50%; +255 K) in 8 of decomposition, or 126 K (24%; +37 K) with graphite, against 86 K. Temperatures outside 50 to 650 °C count as those ends, and without graphite 9 of the 15 precursors didn't decompose below 650 °C. Most of the processes that grew the metal burn the ligands of Ru, Rh or Ir, and none confirms the model's growth from a chloride, or of a silicide or an aluminide.", "Against the tabulated enthalpies of 26 whole reactions of 12 precursors (halides, carbonyls and RuO₄), for each molecule of precursor, the mean absolute error was 1.57 eV (47% of the mean size) in rev-vdW-DF2, 1.59 (47%) in r²SCAN+rVV10, 1.94 (57%) in optB88-vdW and 1.76 (52%) in RPBE. Every one was too far uphill in every method, so the methods' spread doesn't show this error. VASP repeated three of them in all but RPBE, and was a further 0.05 to 0.36 eV uphill (2% to 13% of the error). In rev-vdW-DF2, 93 differences between them of over 0.3 eV (5.1 on average) were 15% off, and 95% had the right sign. So rev-vdW-DF2 missed our pass mark (0.5 eV and 15%). For 3 that burn two precursors' ligands, the mean absolute error was 5.53 eV (8.9% of the mean size) in rev-vdW-DF2, 4.46 (7.1%) in r²SCAN+rVV10, 5.67 (9.1%) in optB88-vdW and 4.88 (7.8%) in RPBE. So rev-vdW-DF2 missed our pass mark (the same).", "Against 15 barriers of small molecules on Ru, Rh, Ir and NiAl, derived from measurements (three are those of functionals that match molecular beams, one of them RPBE), the mean absolute error was 0.41 eV (46% of the mean size) in rev-vdW-DF2, 0.50 (55%) in r²SCAN+rVV10, 0.35 (39%) in optB88-vdW and 0.16 (18%) in RPBE. On average rev-vdW-DF2 put the 7 from the gas 0.56 eV (77%) too low, the 5 splittings on the surface 0.29 eV (31%) too low and the 3 recombinations 0.28 eV (22%) too high. In rev-vdW-DF2, 29 differences between them of over 0.2 eV (0.87 on average) were 58% off, and 86% had the right sign. So rev-vdW-DF2 missed our pass mark (0.2 eV and 25%, with differences under 50% off and 85% right in sign). RPBE met it. Trends between faces are barely tested. No measured case had a halogen, a precursor or a large ligand, or was on Mo or a silicide.", "Against 9 binding energies of H, O and small molecules on Ru, Rh and Ir, derived from measurements, the mean absolute error was 0.33 eV (29% of the mean size) in rev-vdW-DF2, 0.49 (43%) in r²SCAN+rVV10, 0.33 (29%) in optB88-vdW and 0.29 (25%) in RPBE. In rev-vdW-DF2, all of them were too strong. RPBE's error is mostly that of NH₃ and two alkanes, which it binds too weakly or not at all. In rev-vdW-DF2, 7 differences between them of over 0.2 eV (0.61 on average) were 25% off, and 100% had the right sign. So rev-vdW-DF2 missed our pass mark (0.2 eV and 25%, with differences under 50% off and 85% right in sign). Trends between faces are barely tested. No measured case had a halogen, a precursor or a large ligand, or was on Mo or a compound."], "this_network": {"fragments": 37, "steps": {"with a saddle": 50, "with no saddle on their lowest proposed path": 4, "with an estimated top": 3, "dropped, since a fragment of theirs falls apart by itself": 1}, "layers": 11}, "how_steps_are_given": "Each functional's list is the reaction energy and the barrier (electronic, in eV), and log10 of the rate constant per second at 200, 300 and 400 °C. All are for the bare face, and count from reactants that lie apart, so crowding changes them. A rate is the constant times each reactant's coverage, and a landing's is for one site at its dose's pressure. The bonds and the prefactor are rev-vdW-DF2's, and the prefactor goes with the electronic barrier at 300 °C. The lists of fastest steps rank only scissions, chosen transfers and desorption, and not additions or most other reverse steps, which may be faster.", "cycle": {"simulation": "rev-vdW-DF2's at 150 °C", "outcome": "self-limited growth, off the film's composition, with solid C favoured", "its last cycle's balance for each Rh atom, to two figures, without traces but with side reactions, which an endless supply of gas can make huge": "2.5 Al(CH3)3(g) + 0.47 [RhCl3]2(g) + 0.05 RhCl3(g) → 0.03 RhAl(s) + 0.97 Rh(s) + 2 Al(CH3)2Cl(g) + 0.45 Al(CH3)Cl2(g) + 0.15 C2H4(g) + 0.58 C2H2(g) + 0.51 H2(g) + 1.6 CH4(g)", "route": "One closed route along that cycle's net flows, for one unit of Rh. Others run beside it, so its net reaction needn't be the balance.", "net": {"reaction": "3/2 Al(CH3)3(g) + 1/2 [RhCl3]2(g) → Rh(s) + 3/2 Al(CH3)Cl2(g) + 1/2 C2H2(g) + 2 CH4(g)", "electronic energy, and free energy at 200, 300 and 400 °C with each gas at 1 bar, in eV": {"rev-vdW-DF2": [-4.76, -5.75, -5.95, -6.14], "r²SCAN+rVV10": [-4.76, -5.75, -5.95, -6.14], "optB88-vdW": [-4.69, -5.68, -5.87, -6.07], "RPBE": [-4.62, -5.61, -5.8, -6.0]}, "agreement": "The functionals agree on the sign at 300 °C, where they differ by up to 0.15 eV, or 3% of its mean size.", "by_other_methods": {"about": "Enthalpy at 298 K, partly from measurement. The gases and the solid's free atoms are in each method, in Gaussians, with rev-vdW-DF2's vibrations. The atoms condense by their elements' measured enthalpies of sublimation (CRC Handbook, 2000), and a compound forms from its elements in rev-vdW-DF2. It has no spin–orbit coupling, whose lowering of a heavy atom would put deposition further downhill. No rate or simulation uses it. Against the tabulated enthalpies of 12 reductions of gaseous halides and oxides by H₂, the mean absolute error was 0.46 eV (20% of the mean size) in ωB97M-V, 0.55 (23%) in ωB97M(2) and 0.35 (15%) in CCSD(T). So ωB97M-V missed our pass mark (0.5 eV and 15%). On the 26 reactions by which the slabs' methods were checked, the mean absolute error was 0.72 eV (21% of the mean size) in ωB97M-V, 0.85 (25%) in ωB97M(2) and 0.32 (9.4%) in CCSD(T). On the 3 that burn ligands, the mean absolute error was 1.68 eV (2.7% of the mean size) in ωB97M-V, 1.68 (2.7%) in ωB97M(2) and 0.32 (2.1%) in CCSD(T) (on the 1 that gave a value). No scored case had Rh or Ir.", "enthalpy_at_25_°C_eV": {"CCSD(T)": -5.68, "ωB97M-V": -5.64, "ωB97M(2)": -5.37}}}, "doses": [{"dose": "RhCl3", "sum": "1/2 [RhCl3]2(g) + 3/2 Al(CH3)* → Rh(s) + 3/2 Al(CH3)Cl2(g)", "steps": [{"step": "[RhCl3]2(g) → 2 RhCl3*", "times": "1/2", "rev-vdW-DF2": [-7.37, 0.0, 3.6, 3.5, 3.3], "r²SCAN+rVV10": [-7.99, 0.0, 3.6, 3.5, 3.4], "optB88-vdW": [-7.3, 0.0, 3.6, 3.5, 3.3], "RPBE": [-4.77, 0.0, 2.7, 0.6, -0.9]}, {"step": "RhCl3* → RhCl2* + Cl*, with no saddle by assumption", "note": "Many starts of RhCl3* fell apart as they relaxed on the learned potential PET-MAD, so the simulation lets it split and rejoin with no saddle, beside any path that has one. DFT didn't test that.", "reaction_energy_eV": {"rev-vdW-DF2": -0.93, "r²SCAN+rVV10": -0.91, "optB88-vdW": -0.92, "RPBE": -0.97}}, {"step": "RhCl2* → RhCl* + Cl*", "rev-vdW-DF2": [0.22, 0.35, 9.3, 10.0, 10.4], "r²SCAN+rVV10": [0.18, 0.36, 9.3, 9.9, 10.4], "optB88-vdW": [0.2, 0.33, 9.6, 10.2, 10.6], "RPBE": [0.19, 0.33, 9.6, 10.2, 10.6], "bonds_at_the_saddle": "Rh–Cl 2.99 Å", "log10_prefactor": 13.1}, {"step": "RhCl* → Rh* + Cl*", "rev-vdW-DF2": [-0.08, 0.11, 11.4, 11.6, 11.8], "r²SCAN+rVV10": [-0.1, 0.11, 11.5, 11.7, 11.8], "optB88-vdW": [-0.09, 0.1, 11.5, 11.7, 11.8], "RPBE": [-0.07, 0.12, 11.4, 11.6, 11.7], "bonds_at_the_saddle": "Rh–Cl 2.81 Å", "log10_prefactor": 12.6}, {"step": "Al(CH3)* + Cl* → Al(CH3)Cl*", "times": "3/2", "rev-vdW-DF2": [0.06, 0.14, 10.9, 11.2, 11.4], "r²SCAN+rVV10": [0.17, 0.2, 10.3, 10.6, 10.9], "optB88-vdW": [-0.01, 0.1, 11.4, 11.5, 11.7], "RPBE": [-0.04, 0.1, 11.3, 11.5, 11.6], "bonds_at_the_saddle": "Al–Cl 2.71 Å", "log10_prefactor": 12.4}, {"step": "Al(CH3)Cl* + Cl* → Al(CH3)Cl2*", "times": "3/2", "note": "Its lowest proposed path had no saddle. Any further barrier is the height of a pose on that path over the lowest one.", "rev-vdW-DF2": [0.07, 0.09, 12.2, 12.4, 12.6], "r²SCAN+rVV10": [0.06, 0.06, 12.3, 12.5, 12.7], "optB88-vdW": [0.06, 0.09, 12.4, 12.6, 12.7], "RPBE": [0.1, 0.14, 11.9, 12.2, 12.4], "log10_prefactor": 13.2}, {"step": "Al(CH3)Cl2* → Al(CH3)Cl2(g)", "times": "3/2", "rev-vdW-DF2": [1.82, 1.82, -1.9, 1.3, 3.5], "r²SCAN+rVV10": [2.07, 2.07, -4.5, -0.9, 1.7], "optB88-vdW": [1.8, 1.8, -1.6, 1.5, 3.7], "RPBE": [0.76, 0.76, 9.4, 10.7, 11.5], "log10_prefactor": 17.3}, {"step": "Rh* → Rh(s)", "reaction_energy_eV": {"rev-vdW-DF2": -1.04, "r²SCAN+rVV10": -1.07, "optB88-vdW": -0.93, "RPBE": -0.76}}]}, {"dose": "Al(CH3)3", "sum": "3/2 Al(CH3)3(g) → 3/2 Al(CH3)* + 1/2 C2H2(g) + 2 CH4(g)", "steps": [{"step": "Al(CH3)3(g) → Al(CH3)3*", "times": "3/2", "rev-vdW-DF2": [-1.47, 0.0, 5.0, 4.9, 4.9], "r²SCAN+rVV10": [-1.67, 0.0, 5.0, 4.9, 4.9], "optB88-vdW": [-1.43, 0.0, 5.0, 4.9, 4.9], "RPBE": [-0.42, 0.0, 3.9, 3.4, 3.0]}, {"step": "Al(CH3)3* → Al(CH3)2* + CH3*", "times": "3/2", "rev-vdW-DF2": [-0.13, 0.0, 13.0, 13.1, 13.1], "r²SCAN+rVV10": [-0.29, 0.0, 13.0, 13.1, 13.1], "optB88-vdW": [-0.01, 0.03, 12.8, 12.8, 12.8], "RPBE": [-0.05, 0.02, 12.9, 12.9, 12.9], "bonds_at_the_saddle": "Al–C 3.10 Å", "log10_prefactor": 13.1}, {"step": "Al(CH3)2* → Al(CH3)* + CH3*", "times": "3/2", "rev-vdW-DF2": [-0.3, 10.3, 10.7, 11.0], "r²SCAN+rVV10": [-0.35, 0.29, 9.8, 10.3, 10.7], "optB88-vdW": [0.2, 10.8, 11.2, 11.4], "RPBE": [-0.24, 10.3, 10.7, 11.0], "bonds_at_the_saddle": "Al–C 2.70 Å", "log10_prefactor": 12.9}, {"step": "CH3* → CH2* + H*", "rev-vdW-DF2": [0.26, 0.64, 7.1, 8.1, 8.9], "r²SCAN+rVV10": [0.29, 0.7, 6.5, 7.6, 8.4], "optB88-vdW": [0.32, 0.71, 6.4, 7.5, 8.4], "RPBE": [0.34, 0.7, 6.5, 7.7, 8.5], "bonds_at_the_saddle": "C–H 1.73 Å", "log10_prefactor": 13.8}, {"step": "CH2* → CH* + H*", "rev-vdW-DF2": [-0.01, 0.64, 7.3, 8.3, 9.0], "r²SCAN+rVV10": [-0.1, 0.7, 6.7, 7.8, 8.6], "optB88-vdW": [-0.03, 0.65, 7.2, 8.2, 9.0], "RPBE": [0.1, 0.74, 6.2, 7.5, 8.3], "bonds_at_the_saddle": "C–H 1.68 Å", "log10_prefactor": 13.9}, {"step": "CH3* + H* → CH4*", "times": "2", "rev-vdW-DF2": [-0.16, 0.65, 6.6, 7.9, 8.8], "r²SCAN+rVV10": [0.01, 0.78, 5.1, 6.7, 7.8], "optB88-vdW": [-0.31, 0.62, 6.9, 8.2, 9.1], "RPBE": [-0.58, 0.51, 8.0, 9.1, 9.8], "bonds_at_the_saddle": "C–H 1.60 Å", "log10_prefactor": 13.6}, {"step": "CH4* → CH4(g)", "times": "2", "rev-vdW-DF2": [0.12, 0.12, 11.4, 11.4, 11.4], "r²SCAN+rVV10": [0.15, 0.15, 11.1, 11.2, 11.2], "optB88-vdW": [0.16, 0.16, 11.0, 11.1, 11.1], "RPBE": [-0.07, 0.0, 13.0, 13.1, 12.8], "log10_prefactor": 12.5}, {"step": "2 CH* → C2H2*", "times": "1/2", "rev-vdW-DF2": [-1.41, 0.62, 6.2, 7.4, 8.2], "r²SCAN+rVV10": [-1.43, 0.71, 5.2, 6.5, 7.5], "optB88-vdW": [-1.29, 0.72, 5.1, 6.4, 7.4], "RPBE": [-1.54, 0.56, 6.8, 7.9, 8.6], "bonds_at_the_saddle": "C–C 2.29 Å", "log10_prefactor": 12.8}, {"step": "C2H2* → C2H2(g)", "times": "1/2", "rev-vdW-DF2": [2.38, 2.38, -7.7, -3.4, -0.4], "r²SCAN+rVV10": [2.67, 2.67, -10.8, -6.0, -2.6], "optB88-vdW": [2.25, 2.25, -6.3, -2.3, 0.6], "RPBE": [1.7, 1.7, -0.5, 2.5, 4.7], "log10_prefactor": 17.5}]}]}, "competing_reactions": {"fastest_steps_of_each_reactant_and_ligand": {"RhCl3*": [{"step": "RhCl3* + Al* → RhCl2* + AlCl*", "note": "Its lowest proposed path had no saddle. Any further barrier is the height of a pose on that path over the lowest one.", "rev-vdW-DF2": [-1.7, 0.0, 13.0, 13.1, 13.1], "r²SCAN+rVV10": [-1.72, 0.0, 13.0, 13.1, 13.1], "optB88-vdW": [-1.74, 0.0, 13.0, 13.1, 13.1], "RPBE": [-2.14, 0.0, 13.0, 13.1, 13.1], "log10_prefactor": 13.1}, {"step": "RhCl3* → RhCl2* + Cl*", "rev-vdW-DF2": [-0.93, 0.08, 11.8, 11.9, 12.0], "r²SCAN+rVV10": [-0.91, 0.24, 10.1, 10.5, 10.8], "optB88-vdW": [-0.92, 0.06, 12.0, 12.1, 12.2], "RPBE": [-0.97, 0.05, 12.1, 12.2, 12.2], "bonds_at_the_saddle": "Rh–Cl 3.06 Å", "log10_prefactor": 12.6}, {"step": "RhCl3* + Al(CH3)2* → Al(CH3)2Cl* + RhCl2*", "note": "Its lowest proposed path had no saddle. Any further barrier is the height of a pose on that path over the lowest one.", "rev-vdW-DF2": [-1.01, 0.03, 11.5, 11.6, 11.7], "r²SCAN+rVV10": [-0.9, 0.07, 11.1, 11.2, 11.3], "optB88-vdW": [-1.06, 0.03, 11.6, 11.6, 11.7], "RPBE": [-1.1, 0.24, 9.3, 9.7, 10.1], "log10_prefactor": 11.9}, {"step": "RhCl3* → RhCl3(g)", "rev-vdW-DF2": [4.64, 4.64, -30.7, -22.3, -16.4], "r²SCAN+rVV10": [4.97, 4.97, -34.2, -25.2, -18.9], "optB88-vdW": [4.6, 4.6, -30.3, -21.9, -16.1], "RPBE": [3.01, 3.01, -13.3, -7.9, -4.2], "log10_prefactor": 18.5}], "Al(CH3)3*": [{"step": "Al(CH3)3* → Al(CH3)2* + CH3*", "values": "as above"}, {"step": "Al(CH3)3* + RhCl3* → Al(CH3)3Cl* + RhCl2*", "note": "In DFT further bonds parted beyond its top.", "rev-vdW-DF2": [-0.42, 9.3, 9.7, 10.0], "r²SCAN+rVV10": [-0.41, 0.21, 9.7, 10.0, 10.3], "optB88-vdW": [-0.43, 0.26, 9.2, 9.6, 9.9], "RPBE": [-0.41, 0.37, 8.0, 8.6, 9.1], "bonds_at_the_saddle": "Rh–Cl 2.32 Å, Al–Cl 5.91 Å", "log10_prefactor": 11.9}, {"step": "Al(CH3)3* → Al(CH3)3(g)", "rev-vdW-DF2": [1.47, 1.47, 2.9, 5.4, 7.2], "r²SCAN+rVV10": [1.67, 1.67, 0.7, 3.7, 5.7], "optB88-vdW": [1.43, 1.43, 3.3, 5.8, 7.5], "RPBE": [0.42, 0.42, 13.0, 13.1, 13.1], "log10_prefactor": 18.3}], "CH3*": [{"step": "CH3* → CH2* + H*", "values": "as above"}, {"step": "CH3* → CH3(g)", "rev-vdW-DF2": [1.93, 1.93, -3.2, 0.2, 2.5], "r²SCAN+rVV10": [1.9, 1.9, -2.9, 0.4, 2.7], "optB88-vdW": [1.83, 1.83, -2.2, 1.0, 3.3], "RPBE": [1.36, 1.36, 2.9, 5.2, 6.8], "log10_prefactor": 17.1}]}, "the_precursor_alone": {"about": "One dose and purge of the precursor on the clean face at 400 °C, in rev-vdW-DF2's simulation.", "gases_given_off_less_taken_up_per_nm2": {"Cl2(g)": 7500, "[RhCl3]2(g)": -2000, "RhCl3(g)": -1000, "AlCl3(g)": 7.5, "Cl(g)": 0.049}, "left_on_each_nm2": {"Cl*": 7.9, "Rh*": 0.53}, "doubt": "For its gases to leave at 400 °C, the model's crowding has to weaken their binding: Cl2's by at least 2.0 eV. On a real face they may stay, or react in another way.", "one_of_its_routes": "[RhCl3]2(g) → 2 Rh(s) + 3 Cl2(g)", "steps": [{"step": "[RhCl3]2(g) → 2 RhCl3*", "values": "as above"}, {"step": "RhCl3* → RhCl2* + Cl*, with no saddle by assumption", "times": "2", "values": "as above"}, {"step": "RhCl2* → RhCl* + Cl*", "times": "2", "values": "as above"}, {"step": "RhCl* → Rh* + Cl*", "times": "2", "values": "as above"}, {"step": "2 Cl* → Cl2(g)", "times": "3", "note": "No minimum was found for Cl2*, whose pieces stand for it.", "rev-vdW-DF2": [4.26, 4.26, -29.3, -21.6, -16.1], "r²SCAN+rVV10": [4.77, 4.77, -34.7, -26.0, -19.9], "optB88-vdW": [4.27, 4.27, -29.4, -21.6, -16.2], "RPBE": [3.41, 3.41, -20.3, -14.1, -9.8], "log10_prefactor": 15.9}, {"step": "Rh* → Rh(s)", "times": "2", "values": "as above"}]}, "by_thermodynamics": {"about": "Each reactant's most favourable overall reaction by itself or with the film, whatever its rate, among the calculated solids and this network's gases, by rev-vdW-DF2's free energy at 300 °C.", "RhCl3": {"reaction": "2 RhAl(s) + [RhCl3]2(g) → 2 AlCl3(s) + 4 Rh(s)", "electronic energy, and free energy at 200, 300 and 400 °C with each gas at 1 bar, in eV": {"rev-vdW-DF2": [-7.65, -6.23, -5.95, -5.68], "r²SCAN+rVV10": [-7.71, -6.3, -6.02, -5.75], "optB88-vdW": [-8.08, -6.66, -6.38, -6.11], "RPBE": [-4.9, -3.49, -3.21, -2.94]}, "agreement": "The functionals agree on the sign at 300 °C, where they differ by up to 3.17 eV, or 59% of its mean size."}, "Al(CH3)3": {"reaction": "Al(CH3)3(g) → 1/4 Al4C3(s) + 9/4 CH4(g)", "electronic energy, and free energy at 200, 300 and 400 °C with each gas at 1 bar, in eV": {"rev-vdW-DF2": [-1.58, -1.92, -1.98, -2.05], "r²SCAN+rVV10": [-1.71, -2.04, -2.11, -2.17], "optB88-vdW": [-1.54, -1.87, -1.94, -2.01], "RPBE": [-1.28, -1.62, -1.69, -1.75]}, "agreement": "The functionals agree on the sign at 300 °C, where they differ by up to 0.42 eV, or 22% of its mean size."}}, "decomposition_in_the_gas": {"method": "Single points in Gaussian bases in our DFT code, on PBE0-D3(BJ) structures, for the single steps that a search with the learned potential OrbMol-v2 found likeliest. Saddles have transition-state theory's rates, and bonds that break without one a ceiling, from rejoining at every collision. The rates are for 10 Pa of the vapour in 100 Pa of N2, and are forward ones alone, so less is lost where the products rejoin. Surfaces, chains and routes of several steps aren't counted, and can be far faster. Against 5 measured rates of silanes' and aluminium alkyls' eliminations at high pressure, the rates were off by a mean factor of 18.1 in ωB97M-V, 19.8 in PBE0-D3(BJ) and 86.0 in r²SCAN-D4. As free-energy barriers, in ωB97M-V, 8 differences between them of over 0.2 eV (0.68 on average) were 29% off, and 100% had the right sign. So ωB97M-V missed our pass mark (tenfold, with differences under 50% off and 85% right in sign). No transition metal's rate was checked, nor the slowing at low pressure. These rates aren't in the simulation.", "RhCl3": {"fastest_at_400_°C": "RhCl3 → RhCl2 + Cl", "doubts": ["These are the rates of the route through single RhCl3 alone, and neither the vapour's rate nor a ceiling on it: at 300 °C it's mostly oligomers, which may decompose far faster by themselves.", "Some of these results are doubtful; see the notes after them."], "log10 of the calculated channels' forward rate per second at 200, 300 and 400 °C": {"ωB97M-V": [-12.2, -7.0, -3.5], "PBE0-D3(BJ)": [-12.3, -7.2, -3.6], "r²SCAN-D4": [-15.4, -9.7, -5.8], "ωB97M(2)": [-15.4, -9.7, -5.7], "CCSD(T)": [-13.5, -8.1, -4.4]}, "notes_on_the_results": {"doubts": ["The splitting of Rh2Cl6 isn't counted as decomposition. In ωB97M-V, under 0.1% of the formula units in 10 Pa are single RhCl3 at 100 °C, and 17.1% at 400 °C. The total lacks their reactions with each other, and the oligomers' own channels.", "The fastest channel, RhCl3 → RhCl2 + Cl, needs a change of spin, so its real rate may be lower by many powers of ten."]}}, "Al(CH3)3": {"fastest_at_400_°C": "Al(CH3)3 → Al(CH3)2 + CH3", "log10 of a ceiling on the calculated channels' forward rate per second at 200, 300 and 400 °C": {"ωB97M-V": [-21.6, -14.8, -9.9], "PBE0-D3(BJ)": [-18.9, -12.6, -8.1], "r²SCAN-D4": [-17.6, -11.4, -7.1], "ωB97M(2)": [-21.1, -14.3, -9.6], "CCSD(T)": [-20.3, -13.7, -9.0]}}}}, "simulated_growth": {"about": "Simulated every 25 °C. Growth is the metal's atoms a nm² in the last cycle, and counts from 0.15. It's unlimited, as in chemical vapour deposition, if it's over 30 or if a dose of the precursor by itself still deposits over a quarter as much after 200 to 1,900 s of it, on the shared steps, which lack any traps or routes that this cycle's add. That deposit may then still be changing, by tenfold or more. What one reactant deposits otherwise is named at about that share, and etching is a net loss of the metal. Such rates assume an endless supply of gas. Self-limited growth needn't be saturated, since the cycle may clear the residues that stop a reactant by itself. A window is where growth is self-limited, the metal's share of the deposit is within 9 at.% of the film's, the precursor doesn't go on depositing with its residues, and no foreign solid is named. One is named only if it's favoured at the end of every dose (in unlimited growth, of the precursor's), among the elements and the incomplete set of compounds, nearly all binary, that were calculated. The face also has to hold over one atom a nm² of each of its foreign elements, even if only in whole ligands, so a solid may be favoured within a window too. Of several, the one that gains most for each of its atoms is named, though another may be more stable. Where the cycles swing, and no solid passes that test in all of them, one that passes it in over half of them is named. All four functionals put every checked deposition from a halide, a carbonyl or RuO4 too far uphill, by about half of its enthalpy's mean size, so a lack of growth, or etching, may be false even where they agree.", "doubt": "Any metal from the precursor by itself grows at this compound face's rates, though it would soon cover the face, so such growth may be false. In rev-vdW-DF2, if it is as volatile as RhI3, RhCl3's dose is over 10,000 times its vapour pressure at 50 to 575 °C, so it would probably just condense there. The model doesn't let it, so any growth there may be false. At 75 °C in rev-vdW-DF2; 150 °C in r²SCAN+rVV10 the cycles don't settle, but swing, and their mean is given. Such swings need the model's uniform layer, and may not be real. Near or below the simulated amounts of Cl*, DFT's layers rebuild the face or react, so their saturation is unsure, and a real face may go on reacting.", "rev-vdW-DF2": {"outcomes": {"50 °C": "no growth of RhAl", "75 °C": "self-limited growth, off the film's composition", "100 to 200 °C": "self-limited growth, off the film's composition, with solid C favoured", "225 to 375 °C": "unlimited growth, off the film's composition, with solid C favoured", "400 to 600 °C": "unlimited growth, with solid C favoured", "625 to 650 °C": "unlimited growth, off the film's composition, with solid C favoured"}, "°C": [100, 150, 200, 250, 300, 350, 400], "Rh in a cycle": [7.5, 2.2, 4.5, 13, 76, 490, 2400], "Al in a cycle": [0, 0.066, 0.087, 1.8, 26, 250, 1800], "Rh from the precursor alone": [0.021, 0.079, 0.93, 15, 150, 1000, 5000], "atoms from Al(CH3)3 alone, in one dose after a long exposure of the clean face": [0, 0, 0, 0.086, 0.56, 3.0, 13], "still_changing_in_the_last_cycle": "125 °C", "where_the_layer_swings_from_cycle_to_cycle_so_that_the_last_ones'_mean_is_given": "75 °C", "at_50_°C_where_the_cycles_give_no_growth": {"left_on_each_nm2": {"RhCl2*": 3.5, "Al(CH3)Cl*": 1.3, "Al(CH3)*": 1.2, "AlCl*": 0.54}, "most_limiting_step": "RhCl2* → RhCl* + Cl*, in the dose and purge of Al(CH3)3. Its barrier on the bare face is 0.35 eV. Made ten times faster both ways, it raises the growth a few cycles later from 3.6e-06 to 4.7e-05, the most of 20 tried that pile up no residue. Over the last 20 of 200 more cycles the mean growth is 7.6e-05 with that haste, and 2.5e-06 without."}}, "r²SCAN+rVV10": {"outcomes": {"50 to 75 °C": "no growth of RhAl", "100 to 125 °C": "no growth of RhAl, with solid C favoured", "150 to 275 °C": "self-limited growth, off the film's composition, with solid C favoured", "300 °C": "unlimited growth, off the film's composition, with solid C favoured", "325 to 650 °C": "unlimited growth, with solid C favoured"}, "°C": [100, 150, 200, 250, 300, 350, 400], "Rh in a cycle": [0, 3.7, 3.2, 6.3, 7.6, 30, 140], "Al in a cycle": [0, 0.98, 0.046, 0.21, 3.9, 30, 170], "Rh from the precursor alone": [0, 0.029, 0.019, 0.38, 4.6, 42, 260], "atoms from Al(CH3)3 alone, in one dose after a long exposure of the clean face": [0, 0, 0, 0.025, 0.18, 1.3, 5.9], "earlier_cycles_that_did_grow_where_the_last_doesn't,_if_ten_or_more": {"100 °C": 21, "125 °C": 32}, "where_the_layer_swings_from_cycle_to_cycle_so_that_the_last_ones'_mean_is_given": "150 °C", "at_125_°C_where_the_cycles_give_no_growth": {"left_on_each_nm2": {"Al(CH3)*": 3.1, "RhCl2*": 2.9, "Al(CH3)Cl*": 1.8, "C2*": 1.1}, "most_limiting_step": "RhCl2* → RhCl* + Cl*, in the dose and purge of Al(CH3)3. Its barrier on the bare face is 0.36 eV. Made ten times faster both ways, it raises the growth a few cycles later from 0.15 to 7.6, the most of 16 tried that pile up no residue. Over the last 20 of 200 more cycles the mean growth is 6.6 with that haste, and 0.15 without."}}, "optB88-vdW": {"outcomes": {"50 to 75 °C": "self-limited growth, off the film's composition, with solid C favoured", "100 °C": "self-limited growth, with solid C favoured", "125 to 200 °C": "self-limited growth, off the film's composition, with solid C favoured", "225 to 350 °C": "unlimited growth, off the film's composition, with solid C favoured", "375 to 525 °C": "unlimited growth, with solid C favoured", "550 °C": "unlimited growth, off the film's composition, with solid C favoured; the co-reactant by itself, from the clean face, goes on depositing its own metal", "575 to 650 °C": "unlimited growth, with solid C favoured; the co-reactant by itself, from the clean face, goes on depositing its own metal"}, "°C": [100, 150, 200, 250, 300, 350, 400], "Rh in a cycle": [3.2, 1.5, 5.1, 9.0, 55, 390, 1900], "Al in a cycle": [2.7, 0.0078, 0.021, 0.53, 19, 220, 1600], "Rh from the precursor alone": [0, 0.02, 0.48, 8.3, 89, 640, 3200], "still_changing_in_the_last_cycle": "100 to 150 and 550 °C"}, "RPBE": {"outcomes": {"50 to 100 °C": "self-limited growth, off the film's composition", "125 °C": "self-limited growth, off the film's composition, with solid C favoured", "150 to 650 °C": "unlimited growth, off the film's composition, with solid C favoured"}, "°C": [100, 150, 200, 250, 300, 350, 400], "Rh in a cycle": [6.3, 2.0, 17, 110, 510, 1900, 5300], "Al in a cycle": [0, 0, 0, 0, 0.14, 4.0, 66], "Rh from the precursor alone": [0.064, 2.1, 33, 250, 1300, 4900, 14000], "still_changing_in_the_last_cycle": "125 and 600 to 650 °C"}, "rev-vdW-DF2, if every adsorbate crowds every other": {"50 °C": "no growth of RhAl, with solid AlCl3 favoured", "75 °C": "no growth of RhAl", "100 °C": "self-limited growth, off the film's composition", "125 to 150 °C": "self-limited growth, with solid C favoured", "175 to 250 °C": "unlimited growth, off the film's composition", "275 to 650 °C": "unlimited growth, off the film's composition, with solid C favoured"}, "rev-vdW-DF2, if a metal atom can join or leave the film with one halogen, as at a kink": {"50 °C": "no growth of RhAl", "75 to 175 °C": "self-limited growth, off the film's composition, with solid C favoured", "200 to 425 °C": "unlimited growth, off the film's composition, with solid C favoured", "450 to 600 °C": "unlimited growth, with solid C favoured", "625 to 650 °C": "unlimited growth, off the film's composition, with solid C favoured"}}, "one_simulated_cycle": {"about": "Cycle 100 of rev-vdW-DF2's simulation at 150 °C, on each nm². Only the largest amounts are given.", "doses": [{"dose": "RhCl3", "gases_given_off_less_taken_up": {"CH4(g)": 1.1, "[RhCl3]2(g)": -1.0, "Al(CH3)2Cl(g)": 0.87, "Al(CH3)Cl2(g)": 0.83, "H2(g)": 0.79, "C2H2(g)": 0.66, "RhCl3(g)": -0.11}, "left_after_its_purge": {"C2*": 3.7, "AlCl*": 2.9, "Al(CH3)*": 0.83, "AlCl2*": 0.43, "C2H2*": 0.18, "CHC*": 0.095}, "change_in_solids": {"Rh(s)": 2.1, "RhAl(s)": 0.065}}, {"dose": "Al(CH3)3", "gases_given_off_less_taken_up": {"Al(CH3)3(g)": -5.5, "Al(CH3)2Cl(g)": 3.6, "CH4(g)": 2.4, "C2H2(g)": 0.6, "H2(g)": 0.32, "C2H4(g)": 0.27, "Al(CH3)Cl2(g)": 0.15}, "left_after_its_purge": {"Al(CH3)*": 6.1, "C2*": 3.8, "C2H2*": 0.15}, "change_in_solids": {}}]}, "simulated_window_up_to_400_°C": {"rev-vdW-DF2": "none", "r²SCAN+rVV10": "none", "optB88-vdW": "none", "RPBE": "none", "agreement": "No functional has one.", "rev-vdW-DF2, if every adsorbate crowds every other": "none", "rev-vdW-DF2, if a metal atom can join or leave the film with one halogen, as at a kink": "none", "self-limited growth, without the window's other conditions": {"rev-vdW-DF2": "75 to 200 °C", "r²SCAN+rVV10": "150 to 275 °C", "optB88-vdW": "50 to 200 °C", "RPBE": "50 to 125 °C"}}}